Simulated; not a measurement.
{"formula": "Cu3Zn(OH)6Cl2", "space_group": "R-3m", "property": "effective masses", "method": {"name": "r²SCAN without spin–orbit coupling or phonons, as the bare bands' conductivity masses, averaged over each edge's carriers at 300 K", "program": "The DFT code and BoltzTraP2 26.3.1", "known_error": "We have no test on magnets or on bands as narrow as its electrons' and holes', whose masses depend strongly on the functional, and whose real carriers often hop as small polarons."}, "notes": ["A carrier's mass is the harmonic mean over directions.", "The distance to the next band is the least at one k-point, among the states within 0.1 eV of the edge.", "The masses are averaged over magnetic domains.", "The moments are held in their order, which a real crystal may have lost at 300 K. Another order, even of nearly the same energy, can halve or double a heavy mass.", "The remaining notes are on the crystal's structure and ground state.", "r²SCAN can choose the wrong magnetic order, or give one to a crystal that really has none."], "caution": "Some of these results are doubtful; see the notes after them.", "structure": {"cell": {"a": 6.863, "c": 13.907}, "sites": [["Cu", "9d", 0.5, 0, 0.5], ["Zn", "3a", 0, 0, 0], ["O", "18h", 0.1265, 0.8735, 0.1067], ["H", "18h", 0.1319, 0.8681, 0.5888], ["Cl", "6c", 0, 0, 0.3112]], "relaxed_in": "r²SCAN", "starting_structure": "a measured one from the Crystallography Open Database"}, "values": {"electron_mass_mₑ": 17, "electron_masses_by_direction_mₑ": {"in the ab plane": 19, "along c": 14}, "electron_density_of_states_mass_mₑ": 12, "effective_density_of_conduction_states_at_300_K_per_cm3": 1.1e+21, "distance_to_the_next_conduction_band_of_its_spin_eV": 0.17, "hole_mass_mₑ": 8.6, "hole_masses_by_direction_mₑ": {"in the ab plane": 8.3, "along c": 9.3}, "hole_density_of_states_mass_mₑ": 7.7, "effective_density_of_valence_states_at_300_K_per_cm3": 5.3e+20, "distance_to_the_next_valence_band_of_its_spin_eV": 0.01}, "ground_state": {"method": "r²SCAN", "program": "dft", "energy_above_hull_meV_per_atom": 0, "magnetic_order": "antiferromagnetic"}, "notes_on_the_results": {"notes": ["The gap of these bands, 1.41 eV, is well under HSE06's, 3.92, but HSE06 can overstate the gaps of such compounds, so either may be the nearer.", "The magnetic cell is twice as large as the crystal's primitive cell. That folds the bands, so the next band can be the same one, brought from another wavevector.", "The remaining notes are on the crystal's structure and ground state.", "Learned potentials relaxed some other structures of this formula and put them higher, and DFT didn't calculate them, so one may still be lower.", "A non-collinear magnetic order, of which none was calculated, is likely to be lower.", "In its magnetic order, a distortion strains the crystal by up to 0.3% and shifts atoms by up to 0.02 Å, which is averaged out in the structure that is given.", "Without a U, the gap in r²SCAN of a compound with moments on an open d shell can be several times too narrow."]}, "run_times": {"this_property": ["r²SCAN single point with band energies, 5 runs (36 atoms, 108 k-points, spin-polarised): from 35 s (bands at 43 k-points) to 3.8 min (bands at 320 k-points) on 16 vCPUs (AMD EPYC), summing to 11 min.", "BoltzTraP2, band interpolation and Boltzmann transport (36 atoms, 16 bands, 336 irreducible k-points): 6 s on 4 vCPUs (AMD EPYC).", "Together these used 2.9 vCPU-hours."]}}